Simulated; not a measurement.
{"formula": "Y2Ru3Ge", "space_group": "R-3m", "property": "plasma frequency and Fermi velocity", "method": {"name": "r²SCAN", "program": "The DFT code and BoltzTraP2 26.3.1", "known_error": "In our tests on 28 metals, its plasma frequencies missed the measured ones by 13% in the median and were mostly too high, most of all in the magnets Fe and FeSn, at 1.7 and 2.6 times the measured."}, "notes": ["BoltzTraP2 interpolated the bands from 580 irreducible k-points. The sums over the Fermi surface are at 300 K, without spin–orbit coupling. The plasma frequency is Drude's, unscreened. All electrons are taken to have one mean free path λ, which isn't calculated. Correlations that make electrons heavier are left out.", "These are the figures of the magnetic order that is given, and can change much with that order.", "The remaining notes are on the crystal's structure and ground state.", "r²SCAN can give a metal moments that are too large, or that the real one lacks, and can choose the wrong order."], "caution": "The crystal's structure or ground state is in some doubt; see the notes after the results.", "values": {"plasma_frequency_eV": 3.6, "rms_fermi_velocity_1e5_m_per_s": 3.49, "resistivity_times_mean_free_path_1e-16_ohm_m2": 14.4, "lowest_plasma_frequency_eV": 3.54, "highest_plasma_frequency_eV": 3.73, "resistivity_times_mean_free_path_along_best_axis_1e-16_ohm_m2": 14.4, "resistivity_times_mean_free_path_along_worst_axis_1e-16_ohm_m2": 14.5, "spin_polarisation_of_current_percent": 10}, "structure": {"cell": {"a": 5.437, "c": 12.531}, "sites": [["Y", "6c", 0, 0, 0.3752], ["Ru", "9d", 0.5, 0, 0.5], ["Ge", "3a", 0, 0, 0]], "relaxed_in": "r²SCAN", "starting_structure": "a calculated one from the Alexandria database"}, "ground_state": {"method": "r²SCAN", "program": "dft", "energy_above_hull_meV_per_atom": 85, "magnetic_order": "ferromagnetic", "kind_of_order_is_decided_in_this_method": false}, "notes_on_the_results": {"notes": ["The plasma frequency is 3.54 eV in the ab plane and 3.73 along c, with a root mean square of 3.60.", "The resistivity times λ is 14.4 × 10⁻¹⁶ Ω m² in the ab plane and 14.5 along c, with a harmonic mean of 14.4.", "The mean plasma frequency is 2.68 eV for the majority spin and 2.41 eV for the minority spin, which add in squares. In these sums the two spins have 0.35 and 0.38 states per eV and atom, with root-mean-square velocities of 3.73 and 3.24 × 10⁵ m/s. With one relaxation time, the current's spin polarisation is 10%, in favour of the majority spin.", "The remaining notes are on the crystal's structure and ground state.", "The magnetic order is undecided, since the lowest states are too close to rank with confidence.", "The ground state leaves out spin–orbit coupling, which is strong on Ru, and can change or remove the moments, and with them the order and any gap."]}, "run_times": {"this_property": ["r²SCAN single point with band energies, 5 runs (6 atoms, 1,024 k-points, spin-polarised): from 12 s (bands at 85 k-points) to 32 s (bands at 580 k-points) on 16 vCPUs, summing to 1.8 min.", "BoltzTraP2, band interpolation and Boltzmann transport, 3 runs (6 atoms, 12 bands): from 6 s (231 irreducible k-points) to 9 s (580 irreducible k-points) on 4 vCPUs (AMD EPYC), summing to 23 s.", "Together these used 30 vCPU-minutes."]}}